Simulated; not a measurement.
{"formula": "KPrPdO3", "space_group": "C2/m", "property": "dielectric response", "method": {"name": "r²SCAN perturbation theory, at 0 K", "program": "our DFT code", "known_error": "In our tests against measurements, in r²SCAN, electronic permittivities over 5, in transition metals' compounds, were typically 16% too high (12 crystals), and static ones under 20 in those compounds were 13% off (10, mostly measured at room temperature); in oxides with 4f in the core, three electronic ones were within 7% and four static ones under 30 were 1 to 22% off."}, "notes": ["In our tests on crystals that have gaps under 1.5 eV and no Pb or Bi, the electronic permittivity was up to 40% off.", "The indices and the reflectance, at normal incidence, hold well below the gap and above the vibrations, and the polarisability is by Clausius and Mossotti's relation. A single permittivity is a mean over directions, and the single index and the reflectance follow from the mean electronic permittivity. The principal indices are listed lowest first, and the birefringence is their spread.", "Tensors have x along a and y in the plane of a and b, and a Born tensor is that of the atom at its site's listed position, with a row for each direction of the field. An element's sites are numbered in the structure's order.", "The listed frequencies are harmonic, at Γ and transverse, with each degenerate set given once. Stability away from Γ wasn't calculated.", "The remaining notes are on the crystal's structure and ground state.", "Pr is calculated as trivalent, with its 4f electrons held in the core, so their moment and levels are left out. Its PAW file is pslibrary's, regenerated with an added f projector that was set by agreement with VASP.", "Pr's filled 4f level can really lie above the anions' bands, and narrow the gap greatly."], "caution": "Some of these results are doubtful; see the notes after them.", "values": {"static_permittivity": 12.8, "electronic_permittivity": 5.11, "ionic_permittivity": 7.71, "refractive_index": 2.26, "principal_refractive_indices": [1.976, 2.276, 2.497], "birefringence": 0.521, "reflectance_below_the_gap": 0.149, "electronic_polarisability_Å3_per_formula_unit": 13.1, "static_permittivity_tensor": [[13.1, 0, -0.34], [0, 16.6, 0], [-0.34, 0, 8.78]], "electronic_permittivity_tensor": [[5.16, 0, 0.14], [0, 6.24, 0], [0.14, 0, 3.92]], "born_charges_e": [{"site": "K", "mean": 1.27, "tensor": [[1.2, 0, 0.08], [0, 1.08, 0], [0.01, 0, 1.55]]}, {"site": "Pr", "mean": 3.92, "tensor": [[4.72, 0, -0.25], [0, 4.14, 0], [0.08, 0, 2.91]]}, {"site": "Pd", "mean": 1.47, "tensor": [[2.06, 0, 0.69], [0, 2.73, 0], [0.59, 0, -0.37]]}, {"site": "O1", "mean": -2.24, "tensor": [[-1.55, 0, -0.1], [0, -4.09, 0], [-0.11, 0, -1.07]]}, {"site": "O2", "mean": -2.33, "tensor": [[-3.79, 0, -0.32], [0, -1.82, 0], [-0.35, 0, -1.38]]}, {"site": "O3", "mean": -2.1, "tensor": [[-2.63, 0, -0.09], [0, -2.04, 0], [-0.22, 0, -1.64]]}], "infrared_active_frequencies_cm-1": [97, 127, 130, 137, 173, 181, 260, 293, 309, 323, 331, 362, 464, 533, 631], "permittivity_that_each_adds": [0.0, 0.03, 2.35, 0.86, 0.64, 0.46, 0.32, 0.27, 0.45, 0.34, 0.34, 0.24, 0.82, 0.09, 0.5], "other_optical_frequencies_cm-1": [88, 96, 102, 105, 116, 131, 148, 175, 193, 222, 266, 294, 349, 363, 374, 487, 546, 624], "highest_polar_longitudinal_frequency_cm-1": 711}, "structure": {"cell": {"a": 13.348, "b": 3.966, "c": 7.435, "beta": 105.3}, "sites": [["K", "4i", 0.1425, 0, 0.0652], ["Pr", "4i", 0.1495, 0, 0.5806], ["Pd", "4i", 0.4939, 0, 0.7279], ["O", "4i", 0.0064, 0, 0.3028], ["O", "4i", 0.3332, 0, 0.6359], ["O", "4i", 0.3484, 0, 0.2157]], "relaxed_in": "r²SCAN", "starting_structure": "a measured one from the Crystallography Open Database"}, "ground_state": {"method": "r²SCAN", "program": "our DFT code", "energy_above_hull_meV_per_atom": 0, "magnetic_order_without_4f_moments": "none"}, "notes_on_the_results": {"notes": ["The k-mesh may be coarse for the vibrations. It wasn't refined further, since a small error in their forces would change the static permittivity by under 4%.", "The least direct gap is only 1.16 eV in r²SCAN, whose gaps are usually too narrow, so the electronic permittivity and the figures that grow with it may be too large. In our tests r²SCAN's ε∞ was 7% above measurement in GaAs, but 29% in Cu₂O, whose band edge has d states.", "Of the 7.71 that the ions add to the mean permittivity, 2.35 comes from the vibration at 130 cm⁻¹ (kinetic energy 44% Pd, 34% Pr, 11% K and 11% O), 0.86 from that at 137 cm⁻¹ (54% Pd, 29% K and 15% Pr) and 0.82 from that at 464 cm⁻¹ (86% O and 13% Pd). The polar vibrations' mean frequency, weighted by what each adds and taken over inverse squares, is 177 cm⁻¹.", "The lowest optical vibration's kinetic energy is 57% Pr, 26% K and 12% Pd, and the highest one's 86% O and 14% Pd.", "The structure's symmetry forbids piezoelectricity.", "The remaining notes are on the crystal's structure and ground state.", "In our tests on compounds of Rh, Ir, Pd, Pt or Au with oxygen or a halogen, so narrow a gap in r²SCAN was typically 45 to 65% narrower than HSE06's, which may itself be too wide."]}, "run_times": {"this_property": ["Our DFT code, r²SCAN DFPT Γ-point phonons, permittivity and Born charges with their ground state (12 atoms, 128 k-points, 400-point k-mesh for the field's response in a reduced basis, 720-point k-mesh for the sum of the electric susceptibility): 12 min on 16 vCPUs (AMD EPYC)."]}}